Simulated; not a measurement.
{"formula": "Tb2Mn3Si5", "space_group": "P4/mnc", "property": "magnetic ground state among collinear orders", "method": {"name": "r²SCAN", "program": "our DFT code", "known_error": "On metals of V to Ni other than oxides and halides in our tests, it told rightly whether a magnet has a net moment or is an antiferromagnet in 82 of 96, made strong magnets' net moments 14% too large on average, and gave moments to 13 of 22 that have no magnetic order. Its competing phases and elements may have used any of our builds. Put on one zero, their energies agreed within 0.13 meV per atom in nine of ten, but about one magnetic run in fifty ended in another state."}, "notes": ["The moments are spins alone, and a site's is that within a sphere whose radius is about 0.4 of its atom's shortest bond.", "A label such as Mn1 counts that element's sites, in the structure's order.", "The polarisation is averaged over about 0.1 eV.", "Moments that are too large can reverse the polarisation's sign, as they do in iron.", "Tb is calculated as trivalent, with its 4f electrons held in the core, so their moment and levels are left out. Its PAW file is pslibrary's, regenerated with an added f projector that was set by agreement with VASP.", "In our tests r²SCAN made most magnetic metals' net moments too large, a few by over half. A weak moment can be several times too large, and even a large one may not be real."], "caution": "Some of these results are doubtful; see the notes after them.", "values": {"magnetic_order_without_4f_moments": "ferrimagnetic", "kind_of_order_is_decided_in_this_method": false, "net_moment_without_4f_moments_μB_per_formula_unit": 1.77, "magnetisation_without_4f_moments_T": 0.13, "site_moments_without_4f_moments_μB": {"Tb": [0.01, -0.04], "Mn1": 1.98, "Mn2": [2.46, -2.5], "Si1": [0.09, -0.09], "Si3": [0.02, -0.1]}, "spin_polarisation_at_fermi_level_percent_without_4f_moments": 11, "list_of_orders": [{"order": "spins opposed in none of the Mn2–Mn2 pairs at 2.69 Å, none of the Mn1–Mn1 pairs at 2.74 Å, half of the Mn1–Mn2 pairs at 4.27 Å and all of the Mn1–Mn1 pairs at 7.50 Å", "energy_meV_per_magnetic_atom": -50}, {"order": "the ground state's order (spins opposed in none of the Mn2–Mn2 pairs at 2.69 Å, none of the Mn1–Mn1 pairs at 2.74 Å, half of the Mn1–Mn2 pairs at 4.27 Å and none of the Mn1–Mn1 pairs at 7.50 Å)", "energy_meV_per_magnetic_atom": -50}, {"order": "spins opposed in none of the Mn2–Mn2 pairs at 2.69 Å, half of the Mn1–Mn1 pairs at 2.74 Å, 3/4 of the Mn1–Mn2 pairs at 4.27 Å and none of the Mn1–Mn1 pairs at 7.50 Å", "energy_meV_per_magnetic_atom": -45}, {"order": "parallel spins", "energy_meV_per_magnetic_atom": 0}, {"order": "spins opposed in all of the Mn2–Mn2 pairs at 2.69 Å, none of the Mn1–Mn1 pairs at 2.74 Å, half of the Mn1–Mn2 pairs at 4.27 Å and none of the Mn1–Mn1 pairs at 7.50 Å", "energy_meV_per_magnetic_atom": 41}]}, "structure": {"cell": {"a": 10.639, "c": 5.511}, "sites": [["Tb", "8h", 0.0743, 0.2402, 0], ["Mn", "4d", 0, 0.5, 0.25], ["Mn", "8h", 0.3611, 0.6178, 0], ["Si", "4e", 0, 0, 0.228], ["Si", "8g", 0.1751, 0.6751, 0.25], ["Si", "8h", 0.1821, 0.4802, 0]], "relaxed_in": "r²SCAN", "starting_structure": "a calculated one from the Materials Project"}, "ground_state": {"method": "r²SCAN", "program": "our DFT code", "energy_above_hull_meV_per_atom": 2}, "notes_on_the_results": {"notes": ["By their coarse meshes of k-points, the list's energies can be several meV off.", "Learned potentials relaxed some other structures of this formula and put them higher, and DFT didn't calculate them, so one may still be lower.", "The magnetic order is undecided, since the lowest states are too close to rank with confidence. One of them has opposed spins and no net moment, and the values are for another. Spins are parallel out to 3.87 Å, and opposed in half of the Mn1–Mn2 pairs at 4.27 Å and in half at 4.54 Å.", "This is the lowest state found from 54 collinear starts. The list's distances and energies, per Mn, are from rougher runs with fewer k-points, on the structure relaxed from parallel spins. With the two compared states relaxed and with the full k-points, this state lies 64 meV per Mn below parallel spins. The order that is lowest in the list ends 3.7 meV per Mn above this one. The list leaves out further states, from −42 up.", "By our own fit to the orders' energies, the couplings compete. So a non-collinear order, which this search leaves out, may be lower.", "In its magnetic order, a distortion shifts atoms by up to 0.07 Å, which is averaged out in the structure that is given."]}}